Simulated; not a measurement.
{"formula": "Ca2Ta2O7", "space_group": "Fd-3m", "property": "core-level binding energy in X-ray photoemission", "of": {"line": "Ca 2p3/2"}, "method": {"name": "HSE06 without the valence electrons' spin–orbit coupling, with a core electron taken out of one atom in a supercell of 88 atoms, and the valence electrons relaxed (ΔSCF)", "program": "dft", "known_error": "In our tests without moments, this calculation in HSE06 missed 25 measured lines of B to Ti by 0.45 eV on average, mostly on the low side."}, "notes": ["The hole leaves the supercell charged. The DFT code adds 0.44 eV for its periodic images, with the electrons' permittivity of 4.5 that it gives in r²SCAN.", "Counted from the valence band's top, an energy tells as much of that top as of the atom's charge, and a spectrum that is counted from the Fermi level would lie higher.", "The energies are the calculation's own, with no measured line to set their scale. In the supercell, the DFT code's search for a lower state of the electrons was off. Satellites, vibrations and surfaces are left out.", "The remaining notes are on the crystal's structure and ground state.", "A real form can lie above another if it is made at high pressure or temperature. DFT can also misrank two forms, as r²SCAN puts rutile above anatase, and hcp Co above bcc.", "The gap in r²SCAN is typically 20 to 30% too narrow, by our tests."], "structure": {"origin_choice": 2, "cell": {"a": 10.432}, "sites": [["Ca", "16c", 0, 0, 0], ["Ta", "16d", 0.5, 0.5, 0.5], ["O", "8a", 0.125, 0.125, 0.125], ["O", "48f", 0.4326, 0.125, 0.125]], "relaxed_in": "r²SCAN", "starting_structure": "a measured one from the Crystallography Open Database"}, "values": {"binding_energy_from_the_valence_band_top_eV": 343.39, "counted_from": "the valence band's top"}, "ground_state": {"method": "r²SCAN", "program": "dft", "energy_above_hull_meV_per_atom": 15, "magnetic_order": "none"}, "notes_on_the_results": {"notes": ["The same calculation in plain r²SCAN gives 346.59 eV. Part of that difference is the core's own, and alike in all of the element's crystals.", "The remaining notes are on the crystal's structure and ground state.", "The crystal lies 15 meV per atom above another structure of this formula, one built by analogy with a form of Ca₂Nb₂O₇, in space group P2_1."]}, "run_times": {"this_property": ["HSE06 single point (22 atoms, 16 k-points): 14 s on 16 vCPUs (AMD EPYC).", "r²SCAN DFPT permittivity and Born charges with their ground state (22 atoms, 4×4×4 k-mesh, 4×4×4 k-mesh for the density and further k-points of its own for the field's response): 18 s on 16 vCPUs (AMD EPYC).", "pydefect, image-charge correction: 2 s on 4 vCPUs (AMD EPYC).", "HSE06 ΔSCF core-level binding energy from a ground state and a spin-polarised core-hole run (88 atoms, 4 k-points): 16 min on 16 vCPUs (AMD EPYC).", "r²SCAN single point (22 atoms, 16 k-points): 6 s on 4 vCPUs (Intel Xeon).", "r²SCAN ΔSCF core-level binding energy from a ground state and a spin-polarised core-hole run (88 atoms, 4 k-points): 42 s on 16 vCPUs (AMD EPYC).", "Together these used 4.5 vCPU-hours."]}}